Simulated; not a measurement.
{"formula": "ZnCrO4", "space_group": "C2/m", "property": "band gap", "method": {"name": "HSE06, without phonons or spin–orbit coupling, but for the values that name the coupling", "program": "dft", "known_error": "We have no test on chromates, and in our tests on 35 oxides of other early transition metals with wide gaps, HSE06 lay 1.0 eV above the measured edge of absorption on average."}, "notes": ["The chromate ion also absorbs light below this gap, by an excitation within the ion, so the gap is no edge of absorption.", "Coordinates of k are in the reciprocal axes of the conventional cell."], "structure": {"cell": {"a": 9.915, "b": 9.106, "c": 6.72, "beta": 104.2}, "sites": [["Zn", "4g", 0, 0.1817, 0], ["Zn", "4i", 0.2049, 0, 0.3635], ["Cr", "4h", 0, 0.2553, 0.5], ["Cr", "4i", 0.2757, 0, 0.9103], ["O", "4i", 0.1431, 0, 0.0374], ["O", "4i", 0.2128, 0, 0.6644], ["O", "8j", 0.044, 0.1553, 0.3153], ["O", "8j", 0.1336, 0.3533, 0.6056], ["O", "8j", 0.1358, 0.3518, 0.0223]], "relaxed_in": "r²SCAN", "starting_structure": "a calculated one from the Alexandria database"}, "values": {"band_gap_eV": 3.59, "gap_type": "direct", "valence_top_at": "zone-boundary point k = (1, 0, −0.5)", "conduction_bottom_at": "zone-boundary point k = (1, 0, −0.5)", "least_direct_gap_eV": 3.59, "band_gap_with_spin_orbit_eV": 3.59}, "ground_state": {"method": "r²SCAN", "program": "dft", "energy_above_hull_meV_per_atom": 20, "band_gap_eV": 2.45, "magnetic_order": "none"}, "notes_on_the_results": {"notes": ["Spin–orbit coupling doesn't change the gap in r²SCAN on this structure, and so is taken not to change HSE06's.", "The remaining notes are on the crystal's structure and ground state.", "The crystal lies 20 meV per atom above another structure of this formula, one from the Materials Project in space group Cmcm."]}, "run_times": {"this_property": ["HSE06 single point with band energies (24 atoms, 36 k-points, bands at 5 k-points): 30 s on 16 vCPUs (AMD EPYC).", "r²SCAN+SOC single point with band energies (24 atoms, 36 k-points, with a search for the band edges over many further k-points): 21 s on 16 vCPUs (AMD EPYC).", "Together these used 14 vCPU-minutes.", "Of these, the runs added for a study of the band edges with spin–orbit coupling (methods run: r²SCAN+SOC) used 5.6 vCPU-minutes.", "A calculation may also rest on runs that weren't added for it."]}}